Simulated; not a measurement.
{"formula": "Li5BrCl4", "space_group": "C2/m", "property": "orbital make-up of the electronic states", "method": {"name": "r²SCAN, with Löwdin's projections of the states", "program": "our DFT code", "known_error": "In our tests on 61 crystals, our DFT code and VASP agreed within 0.05 eV on a centre and 1 point on a share nine times in ten, but another choice of orbitals often changes a share by 10 to 60% of itself, and typically moves a centre by 0.1 eV, or by 0.3 for an early metal's d and 0.7 for a metal's p."}, "notes": ["Our DFT code projects the states on free atoms' orbitals, made orthogonal by Löwdin's method, and our own script averages over energy, so counts and shares are approximate.", "A shell's centre is the mean energy of the middle 80% of its filled states, over all its element's atoms, and its marks are the means around their 10% and 90% points. Its count includes its share of the bonds, so a formally empty shell has one too.", "Energies are from the valence-band top, and states are counted down to −17 eV. A shell may have gaps between its marks, so its centre is a mean and needn't be a level. Weight in a distant band can pull a mark far out, and the centre too.", "The shares of the highest filled and the lowest empty state are means over any states that are degenerate with them. Those within 0.3 eV can differ, since a flatter band nearby can outweigh that state.", "These states are calculated without spin–orbit coupling, which would split Br 4p.", "The remaining notes are on the crystal's structure and ground state.", "The gap of a halide in r²SCAN is typically 25 to 35% too narrow, by our tests."], "caution": "Some of these results are doubtful; see the notes after them.", "values": {"filled_shells": {"Br 4p": {"electrons_per_atom": 5.7, "centre_eV": -1.27, "lower_mark_eV": -2.9, "upper_mark_eV": -0.4}, "Cl 3p": {"electrons_per_atom": 5.8, "centre_eV": -1.96, "lower_mark_eV": -3.1, "upper_mark_eV": -0.9}}, "shares_within_0.3_eV_of_the_valence_band_top_percent": {"Br 4p": 90, "Cl 3p": 9, "the rest": 1}, "shares_within_0.3_eV_of_the_conduction_band_bottom_percent": {"Cl 3p": 2, "Br 4p": 1, "the rest": 98}, "shares_of_the_highest_filled_state_percent": {"Br 4p": 90, "Cl 3p": 10}, "shares_of_the_lowest_empty_state_percent": {"the rest": 100}}, "structure": {"cell": {"a": 12.173, "b": 3.671, "c": 8.998, "beta": 119.49}, "sites": [["Li", "2a", 0, 0, 0], ["Li", "4i", 0.2046, 0, 0.8088], ["Li", "4i", 0.3956, 0, 0.6082], ["Br", "2c", 0, 0, 0.5], ["Cl", "4i", 0.1978, 0, 0.2966], ["Cl", "4i", 0.3987, 0, 0.0955]], "relaxed_in": "r²SCAN", "starting_structure": "a calculated one from the Alexandria database"}, "ground_state": {"method": "r²SCAN", "program": "our DFT code", "energy_above_hull_meV_per_atom": 8, "magnetic_order": "none"}, "notes_on_the_results": {"notes": ["The rest of the states lies in shells that aren't named, such as most elements' outer s, or in no orbital, as between the atoms. At the conduction-band bottom it is so large that the named shells are a poor description. Most metals' empty p shells aren't projected on, so their neighbours' counts and shares take in part of that weight."]}, "run_times": {"this_property": ["Our DFT code, r²SCAN single point with density of states (10 atoms, 8×8×8 k-mesh, 16×16×16 k-mesh for the density of states): 69 s on 16 vCPUs (Intel Xeon)."]}}